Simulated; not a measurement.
{"material": "amorphous Ta₅₆La₂₅Hf₁₉ oxide", "family": "amorphous high-κ oxides", "design": {"base": "Ta", "second": "La", "second_percent": 25, "third": "Hf", "third_percent": 19, "fourth": null, "fourth_percent": 0, "nitrogen": 0}, "nominal_atomic_percent": {"Hf": 6.02, "La": 7.92, "O": 68.3, "Ta": 17.75}, "method": "One cell of this glass, which learned potentials quenched from the melt and DFT then relaxed. One cell's values scatter about the glass's. Springs kept the hot anions from pairing. So fast a quench leaves more disorder than a real glass has, and the composition may really crystallise or unmix. VASP then calculated the cells in r²SCAN+rVV10 at one k-point, without spin. A cell counts as relaxed if no force is over 0.15 eV/Å. A learned potential proposes how the ions follow a strain or a field, and directions in which it slides are pinned. That can leave one cell's modulus a fifth too high. The moduli are Voigt's averages, an upper bound. Neighbours are counted within 1.32 times the cation's usual distance to its three nearest anions, and their means are over the cations. The mean bond length averages each kind of bond's median. The formation energy is from the elements' crystals and molecules, whose runs had their own cutoff and k-meshes, with no correction. The electrons' responses are plain r²SCAN's. The spectrum is of independent electrons on a finer mesh, with the empty bands raised by HSE06's shift. Tauc's line is fitted where α is 30,000 to 200,000 per cm, and no gap is given where it ends well below the cells' lowest transitions. The index is at 633 nm, from ε∞ in a finite field, with that spectrum's dispersion.", "check_against_measurements": {"summary": "Against measurements on dense films and bulk glasses of oxides and oxynitrides, this method's mean error, and its root-mean-square error in a change, were: density 1% low and 5% (45 cases); Young's modulus 18% low and 21% (29 cases); index 1% high and 3% (34 cases); dielectric constant κ 3% low and 37% (76 cases); Tauc gap 13% low and 23% (31 cases, and 1 with no value). Over amorphous materials of all sorts, they were 1% high and 2% for 50 bond lengths, and 1% high and 13% for 53 coordination numbers. No formation energy or thermal conductivity was compared.", "properties": {"density": {"bar": "met", "least_change_taken_as_resolved": "12%"}, "Young's modulus": {"bar": "missed, with an error in a change of 21% (23% among films), against a bar of 11% and 64% for predicting no change", "least_change_taken_as_resolved": "26%"}, "refractive index": {"bar": "missed, with an error in a change of 4.1% among films, against a bar of 3.5% and 19% for predicting no change", "least_change_taken_as_resolved": "7%"}, "dielectric constant κ": {"bar": "missed, with an error in a change of 37% (45% among films), against a bar of 15% and 90% for predicting no change", "least_change_taken_as_resolved": "57%"}, "Tauc gap": {"bar": "missed, with an error in a change of 23%, against a bar of 9% and 39% for predicting no change", "least_change_taken_as_resolved": "26%"}, "mean bond length": {"bar": "missed, with an error in a change of 2.7% among films, against a bar of 2% and 22% for predicting no change", "least_change_taken_as_resolved": "4%"}, "mean coordination number": {"bar": "missed, with an error in a change of 13% (15% among films), against a bar of 10% and 69% for predicting no change", "least_change_taken_as_resolved": "17%"}}}, "atoms_in_the_cell": {"Hf": 6, "La": 8, "O": 69, "Ta": 18}, "density_g_per_cm3": 7.485, "youngs_modulus_gpa": 80.377, "mean_coordination": 6.156, "mean_bond_length_angstrom": 2.16, "formation_energy_ev_per_atom": -3.341, "static_dielectric_constant": 18.077, "refractive_index": 2.055, "tauc_gap_ev": 4.895, "bulk_modulus_gpa": 74.903, "shear_modulus_gpa": 30.419, "electronic_dielectric_constant": 4.075, "hse06_gap_between_levels_at_gamma_ev": 4.692, "failures": [], "structure_from_the_learned_potential": {"cubic_cell_side_angstrom": 11.511, "positions_angstrom": {"Hf": [[1.551, 4.551, 10.506], [6.835, 8.358, 9.952], [9.124, 1.185, 5.057], [0.363, 0.189, 7.713], [8.879, 7.27, 7.596], [0.619, 6.082, 7.878]], "La": [[10.482, 7.907, 10.825], [6.528, 1.691, 10.356], [2.816, 7.875, 10.851], [10.549, 9.753, 4.821], [7.842, 10.728, 7.554], [1.0, 0.384, 2.559], [8.156, 6.414, 2.033], [1.049, 7.844, 2.448]], "O": [[6.075, 7.947, 2.952], [9.657, 3.143, 5.638], [11.337, 3.775, 11.504], [11.292, 0.404, 9.622], [0.948, 3.509, 2.778], [10.983, 5.124, 3.951], [8.059, 8.168, 0.271], [7.376, 1.194, 6.269], [10.594, 6.515, 1.713], [3.694, 9.795, 9.977], [1.226, 6.486, 9.838], [8.542, 8.69, 6.275], [10.632, 7.324, 8.563], [8.338, 10.694, 4.868], [5.54, 0.387, 8.093], [4.865, 5.631, 4.111], [9.438, 4.026, 1.816], [7.419, 9.997, 2.548], [5.697, 9.965, 4.774], [5.914, 5.585, 1.53], [2.34, 6.005, 3.699], [10.074, 0.2, 6.849], [7.981, 5.411, 6.638], [1.736, 0.13, 0.354], [0.908, 8.536, 0.243], [0.626, 9.816, 7.021], [2.043, 10.631, 5.014], [3.462, 7.506, 1.673], [0.734, 8.049, 4.895], [6.456, 10.073, 11.075], [3.663, 9.726, 6.787], [8.822, 8.056, 3.632], [7.991, 0.527, 0.634], [9.272, 5.692, 10.971], [6.554, 7.359, 5.343], [6.347, 4.408, 10.184], [11.334, 4.461, 9.081], [10.346, 6.135, 6.469], [9.714, 10.224, 0.02], [1.044, 1.979, 7.159], [5.305, 7.132, 10.681], [7.97, 5.2, 4.183], [8.31, 1.839, 3.34], [10.368, 1.266, 1.072], [2.717, 3.357, 5.079], [4.529, 0.847, 5.416], [8.556, 8.834, 9.024], [7.346, 6.599, 8.877], [4.371, 1.056, 10.754], [10.795, 0.563, 4.241], [1.009, 4.781, 6.201], [2.245, 4.614, 8.397], [1.984, 2.574, 10.267], [6.037, 3.46, 5.43], [6.97, 2.868, 0.93], [8.715, 4.121, 8.637], [3.459, 8.514, 4.392], [6.413, 2.897, 8.142], [8.45, 0.341, 9.552], [5.881, 9.3, 8.44], [2.029, 7.404, 7.277], [9.088, 2.486, 10.812], [2.459, 0.068, 8.61], [1.31, 5.516, 0.886], [3.545, 11.285, 2.896], [5.512, 5.37, 7.133], [3.954, 2.582, 7.405], [3.516, 4.961, 11.108], [0.127, 9.865, 2.794]], "Ta": [[11.301, 4.714, 1.696], [9.851, 0.518, 10.846], [9.809, 4.155, 10.16], [2.588, 0.84, 10.42], [9.55, 4.91, 5.246], [8.579, 2.289, 1.574], [5.656, 1.979, 6.483], [4.314, 10.464, 8.368], [2.317, 3.309, 7.023], [1.956, 8.828, 6.046], [7.849, 10.095, 0.8], [5.276, 5.408, 11.359], [1.476, 4.557, 4.324], [3.93, 10.761, 4.559], [4.386, 7.284, 3.265], [6.917, 4.722, 8.291], [7.338, 9.018, 4.392], [6.273, 5.502, 5.367]]}}, "structure_relaxed_by_dft": {"cubic_cell_side_angstrom": 11.323, "positions_angstrom": {"Hf": [[1.653, 4.442, 10.195], [6.616, 7.931, 9.946], [9.005, 1.225, 4.918], [0.389, 0.233, 7.515], [8.547, 7.168, 7.309], [0.551, 6.072, 7.7]], "La": [[10.415, 7.869, 10.592], [6.292, 1.558, 10.07], [2.944, 7.705, 10.631], [10.498, 9.667, 4.678], [7.794, 10.652, 7.398], [1.168, 0.583, 2.646], [8.127, 6.377, 1.898], [1.157, 7.841, 2.35]], "O": [[6.118, 7.302, 3.289], [9.577, 3.101, 5.546], [11.264, 3.647, 11.236], [11.154, 0.431, 9.46], [1.024, 3.345, 2.754], [10.883, 5.028, 3.777], [8.042, 8.115, 0.206], [7.148, 1.116, 5.937], [10.551, 6.455, 1.558], [3.182, 10.202, 10.172], [1.145, 6.382, 9.725], [8.653, 8.8, 6.128], [10.304, 7.251, 8.384], [8.295, 10.575, 4.511], [5.502, 11.258, 8.284], [4.444, 5.897, 4.845], [9.306, 4.063, 1.675], [7.057, 9.561, 2.435], [5.712, 9.705, 4.756], [4.852, 5.223, 2.127], [2.377, 5.842, 3.469], [9.856, 0.256, 6.695], [7.907, 5.161, 6.51], [1.42, 0.837, 0.331], [1.059, 8.502, 0.104], [0.64, 9.697, 6.792], [2.085, 10.512, 4.871], [3.474, 7.608, 1.592], [0.769, 7.852, 4.762], [6.234, 9.83, 10.861], [3.718, 9.525, 6.657], [8.835, 7.921, 3.51], [7.56, 0.665, 0.736], [9.156, 5.659, 10.699], [6.857, 7.305, 5.743], [6.091, 4.062, 9.928], [11.208, 4.373, 8.8], [10.163, 6.187, 6.238], [9.524, 10.205, 0.145], [0.917, 1.969, 6.801], [5.932, 6.424, 11.272], [7.877, 5.19, 4.024], [8.089, 2.041, 3.296], [10.002, 1.38, 1.205], [2.763, 3.277, 5.121], [4.498, 0.821, 5.139], [7.997, 8.681, 8.709], [7.167, 6.35, 8.735], [4.119, 1.494, 10.751], [10.711, 0.689, 4.142], [0.963, 4.688, 6.122], [2.353, 4.787, 8.208], [1.98, 2.523, 9.291], [5.938, 3.517, 4.973], [6.63, 3.338, 0.983], [8.632, 3.904, 8.462], [3.396, 8.364, 4.233], [6.416, 2.601, 7.82], [8.349, 0.309, 9.472], [4.818, 8.437, 9.052], [2.006, 7.394, 7.26], [8.83, 2.498, 10.674], [2.425, 0.06, 8.235], [1.463, 5.354, 0.834], [3.611, 10.991, 2.672], [5.465, 5.112, 7.025], [3.969, 2.448, 7.262], [3.607, 4.708, 10.86], [0.275, 9.855, 2.654]], "Ta": [[11.254, 4.638, 1.641], [9.746, 0.622, 10.719], [9.716, 4.102, 9.957], [2.501, 0.835, 10.193], [9.431, 4.856, 5.099], [8.316, 2.407, 1.533], [5.532, 2.099, 6.075], [4.049, 10.131, 8.399], [2.282, 3.214, 7.129], [2.033, 8.654, 5.869], [7.602, 10.002, 0.774], [5.283, 4.711, 0.341], [1.55, 4.421, 4.293], [3.956, 10.474, 4.353], [4.277, 6.841, 3.141], [6.804, 4.463, 8.211], [7.367, 8.821, 4.392], [6.208, 5.517, 5.285]]}}, "run_times": ["melt and quench on the learned potential PET-MAD-S 1.6 (with VASP's single points, to correct its pressure), 6 runs (101 atoms): 6,299 to 11,665 s each on 4 vCPUs (AMD EPYC, Intel Xeon).", "r²SCAN+rVV10 relaxation in VASP, 6 runs (101 atoms): 749 to 8,163 s each on 16 vCPUs (AMD EPYC, Intel Xeon).", "r²SCAN response to a field in VASP, 3 runs (101 atoms): 2,760 to 6,453 s each on 16 vCPUs (AMD EPYC).", "r²SCAN+rVV10 force constants in VASP, 3 runs (101 atoms): 709 to 1,637 s each on 16 vCPUs (AMD EPYC, Intel Xeon).", "r²SCAN+rVV10 elastic constants in VASP, 5 runs (101 atoms): 1,277 to 2,533 s each on 16 vCPUs (AMD EPYC, Intel Xeon).", "HSE06 levels in VASP, 3 runs (101 atoms): 319 to 704 s each on 16 vCPUs (AMD EPYC).", "r²SCAN optical spectrum in VASP, 3 runs (101 atoms): 948 to 1,279 s each on 16 vCPUs (AMD EPYC, Intel Xeon).", "r²SCAN response to a field in VASP (again, by damped steps, as the Born charges had missed their sum rule) (101 atoms): 4,670 s on 16 vCPUs (AMD EPYC)."]}